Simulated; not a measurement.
{"formula": "YNi2Cu3", "space_group": "P6/mmm", "property": "Bader charges", "method": {"name": "r²SCAN, with Bader's analysis of the density", "program": "our DFT code", "known_error": "In our tests on over 100 crystals, our DFT code's and VASP's mean charges of an element differed by 0.01 e in the median, and by about 0.3 e at most, in perchlorates, where our DFT code's match a calculation with all the electrons."}, "notes": ["A Bader charge is not an oxidation state: in a salt it's usually smaller, and in an alloy it also counts how the atoms share the space.", "Our own script averages the atoms' charges, and gives any maximum of the density on a bond between two like atoms of a non-metal or metalloid to those atoms.", "Electrons between the atoms, as in an electride, count as an atom's unless the density has a maximum there."], "values": {"mean_charges_e": {"Y": 1.72, "Ni": -0.43, "Cu": -0.29}, "mean_basin_volumes_Å3": {"Y": 14.7, "Ni": 13.5, "Cu": 13.9}}, "structure": {"cell": {"a": 4.898, "c": 4.008}, "sites": [["Y", "1a", 0, 0, 0], ["Ni", "2c", "1/3", "2/3", 0], ["Cu", "3g", 0.5, 0, 0.5]], "relaxed_in": "r²SCAN", "starting_structure": "a calculated one from the Open Quantum Materials Database"}, "ground_state": {"method": "r²SCAN", "program": "our DFT code", "energy_above_hull_meV_per_atom": 0, "magnetic_order": "none"}, "run_times": {"this_property": ["Our DFT code, r²SCAN single point with Bader charges (6 atoms, 1,200 k-points): 18 s on 4 vCPUs (AMD EPYC)."]}}